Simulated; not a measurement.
{"formula": "CsAgLaBr6", "space_group": "C2", "property": "electric field gradients and quadrupole couplings", "method": {"name": "r²SCAN+rVV10", "program": "dft", "known_error": "In our tests on 74 crystals, none a known magnet or with a U, 83 quadrupole couplings lay typically 10% from the measured ones, but small ones can be far off, and in four salts with nearly degenerate d orbitals Fe's Mössbauer splittings were mostly 1.6 to 3 times too large."}, "notes": ["The gradients are for atoms at rest. Vzz is the tensor's principal value of largest size. A coupling is the size of eQVzz/h, for the isotope's tabulated quadrupole moment Q (Stone, IAEA, INDC(NDS)-0833, 2021). A site's number counts its element's sites in the structure's order.", "The gradients are those of the magnetic state, whose order, uneven filling of the orbitals or slight distortion can give a site a gradient or an asymmetry that the structure's symmetry forbids. Where it makes a site's atoms differ, the largest is given. An NQR line leaves out the hyperfine field of that order, which would split it.", "The remaining notes are on the crystal's structure and ground state.", "Without a U, the gap in r²SCAN+rVV10 of a compound with moments on an open d shell can be several times too narrow.", "r²SCAN+rVV10 can choose the wrong magnetic order, or give one to a crystal that really has none."], "caution": "The crystal's structure or ground state is in some doubt; see the notes after the results.", "structure": {"cell": {"a": 7.615, "b": 11.337, "c": 8.349, "beta": 97.64}, "sites": [["Cs", "2a", 0, 0, 0], ["Ag", "2b", 0, 0.2783, 0.5], ["La", "2b", 0, 0.6513, 0.5], ["Br", "4c", 0.154, 0.44, 0.6875], ["Br", "4c", 0.1866, 0.1194, 0.6717], ["Br", "4c", 0.2127, 0.773, 0.7581]], "relaxed_in": "r²SCAN+rVV10", "starting_structure": "a calculated one from the Alexandria database"}, "values": {"sites": {"Cs": {"Vzz_1e21_V_per_m2": -4.1, "asymmetry": 0.12, "isotope": "133Cs", "quadrupole_coupling_size_MHz": 0.34, "highest_NQR_line_MHz": 0.073}, "Ag": {"Vzz_1e21_V_per_m2": -2.8, "asymmetry": 0.09}, "La": {"Vzz_1e21_V_per_m2": -10.6, "asymmetry": 0.47, "isotope": "139La", "quadrupole_coupling_size_MHz": 52.9, "highest_NQR_line_MHz": 11.1}, "Br1": {"Vzz_1e21_V_per_m2": 27.5, "asymmetry": 0.41, "Vzz_axis": "towards a neighbouring Ag", "isotope": "79Br", "quadrupole_coupling_size_MHz": 205, "highest_NQR_line_MHz": 105}, "Br2": {"Vzz_1e21_V_per_m2": 26.1, "asymmetry": 0.62, "Vzz_axis": "towards a neighbouring Ag", "isotope": "79Br", "quadrupole_coupling_size_MHz": 195, "highest_NQR_line_MHz": 104}, "Br3": {"Vzz_1e21_V_per_m2": 3.74, "asymmetry": 0.49, "Vzz_axis": "at 34° to its shortest bond (to La)", "isotope": "79Br", "quadrupole_coupling_size_MHz": 27.9, "highest_NQR_line_MHz": 14.5}}}, "ground_state": {"method": "r²SCAN+rVV10", "program": "dft", "energy_above_hull_meV_per_atom": 131, "magnetic_order": "antiferromagnetic"}, "notes_on_the_results": {"notes": ["By Löwdin's projections, Br1's p orbital along the axis of Vzz holds 1.65 electrons, and the two across it 1.86 each on average; Br2's p orbital along the axis of Vzz holds 1.67 electrons, and the two across it 1.85 each on average; Br3's p orbital along the axis of Vzz holds 1.78 electrons, and the two across it 1.84 each on average. These counts move charge from anions to cations, so they compare only between sites with like neighbours, and to about 0.03 electron. In our tests such counts followed large changes of a gradient, but not always those of about 10%.", "The remaining notes are on the crystal's structure and ground state.", "The crystal's relaxation moved far from the starting structure."]}, "run_times": {"this_property": ["r²SCAN+rVV10 single point with electric field gradients (18 atoms, 72 k-points, spin-polarised): 2.7 min on 16 vCPUs (Intel Xeon).", "r²SCAN+rVV10 single point (18 atoms, 72 k-points, spin-polarised): 1.8 min on 16 vCPUs (Intel Xeon).", "Together these used 72 vCPU-minutes."]}}